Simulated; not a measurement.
{"formula": "AgMgAsO4", "space_group": "I-4", "property": "Raman spectrum", "method": {"name": "harmonic modes at Γ, from force constants, Born charges and Raman tensors by perturbation theory in r²SCAN, with Placzek's formula for a powder's areas at 532 nm and 300 K, off resonance", "program": "The DFT code, with our own scripts for the modes, their symmetries and their areas", "known_error": "In our tests on 40 insulators, half of 110 measured Raman lines were met within 1.4%, and nine in ten within 7%; the line of largest area was the one that is measured strongest in 8 of 10 crystals (whose spectra we took from memory), and no efficiency was set against a measured one."}, "notes": ["Strongest means of largest area. Widths aren't calculated, and a narrow line may stand taller.", "Only a few kinds of bond are examined in naming a mode's motion, so it may also stretch others.", "Stability away from Γ wasn't calculated.", "The remaining notes are on the crystal's structure and ground state.", "r²SCAN puts Cu's and Ag's filled d levels too high, so such a compound's gap is typically 0.8 to 1.5 eV too narrow, and can close."], "caution": "Some of these results are doubtful; see the notes after them.", "values": {"lines_allowed_by_symmetry": 13, "strongest_line_cm-1": 849, "strongest_line_percent_of_area": 47, "strongest_line_efficiency_1e-9_per_cm_per_sr": 140, "total_efficiency_1e-9_per_cm_per_sr": 290, "lines": [{"frequency_cm-1": 69, "symmetry": "B", "area_percent_of_strongest": 28, "kinetic_energy_and_motion": "Ag 60%, O 17%, As 16%"}, {"frequency_cm-1": 89, "symmetry": "E", "area_percent_of_strongest": 13, "kinetic_energy_and_motion": "Ag 47%, O 34%, As 18%"}, {"frequency_cm-1": 174, "symmetry": "E", "area_percent_of_strongest": "<1", "kinetic_energy_and_motion": "O 72%; turns AsO₄ groups"}, {"frequency_cm-1": 299, "symmetry": "B", "area_percent_of_strongest": 2, "kinetic_energy_and_motion": "O 51%, Mg 49%"}, {"frequency_cm-1": 302, "symmetry": "A", "area_percent_of_strongest": 4, "kinetic_energy_and_motion": "O 100%; bends AsO₄ groups"}, {"frequency_cm-1": 337, "symmetry": "E", "area_percent_of_strongest": 7, "kinetic_energy_and_motion": "Mg 43%, O 34%, As 22%"}, {"frequency_cm-1": 346, "symmetry": "B", "area_percent_of_strongest": 3, "kinetic_energy_and_motion": "O 55%, As 33%; bends AsO₄ groups"}, {"frequency_cm-1": 363, "symmetry": "A", "area_percent_of_strongest": 34, "kinetic_energy_and_motion": "O 100%; turns AsO₄ groups"}, {"frequency_cm-1": 472, "symmetry": "B", "area_percent_of_strongest": 2, "kinetic_energy_and_motion": "O 71%, Mg 23%; bends AsO₄ groups"}, {"frequency_cm-1": 498, "symmetry": "E", "area_percent_of_strongest": 3, "kinetic_energy_and_motion": "O 54%, Mg 34%; stretches Mg–O"}, {"frequency_cm-1": 822, "symmetry": "B", "area_percent_of_strongest": 4, "kinetic_energy_and_motion": "O 82%, As 17%; stretches As–O antisymmetrically"}, {"frequency_cm-1": 839, "symmetry": "E", "area_percent_of_strongest": 13, "kinetic_energy_and_motion": "O 82%, As 17%; stretches As–O antisymmetrically"}, {"frequency_cm-1": 849, "symmetry": "A", "area_percent_of_strongest": 100, "kinetic_energy_and_motion": "O 100%; stretches As–O symmetrically"}], "optical_modes_by_where_symmetry_allows_them": {"Raman": "3A", "Raman and infrared": "5B + 5E"}, "mean_electronic_permittivity": 2.86}, "structure": {"cell": {"a": 5.25, "c": 7.857}, "sites": [["Ag", "2a", 0, 0, 0], ["Mg", "2b", 0, 0, 0.5], ["As", "2c", 0, 0.5, 0.25], ["O", "8g", 0.1494, 0.2806, 0.3713]], "relaxed_in": "r²SCAN", "starting_structure": "a calculated one from the Alexandria database"}, "ground_state": {"method": "r²SCAN", "program": "dft", "energy_above_hull_meV_per_atom": 55, "magnetic_order": "none"}, "notes_on_the_results": {"notes": ["In the vibration at 849 cm⁻¹, with the largest move of an atom taken as 0.1 Å, the first-order changes of length include +0.10 Å for As–O (1.69 Å long), −0.07 Å for Mg–O (1.95 Å long) and −0.02 Å for Ag–O (2.40 Å long).", "With a least direct gap of only 2.49 eV in r²SCAN, the Raman strengths are rough, and in our test a gap of 1.2 eV gave ZnO the wrong strongest line. They grow fast as a gap narrows, so any error in the gap shows in them, and a laser of 2.33 eV that is near the real gap, or above it, gives other strengths, by resonance.", "Polar modes are given at their transverse frequencies, with only the Raman area that is scattered within about 15 cm⁻¹ of those. Their longitudinal and oblique waves scatter at other frequencies, up to 892 cm⁻¹, and are left out of the lines, the total and the shares."]}, "run_times": {"this_property": ["r²SCAN DFPT Γ-point phonons, permittivity and Born charges with their ground state (7 atoms, 5×5×5 k-mesh, further k-points of its own for the field's response): 15 s on 16 vCPUs (AMD EPYC).", "r²SCAN DFPT Raman tensors and χ⁽²⁾ with their ground state (7 atoms, 5×5×5 k-mesh, further k-points of its own for the field's response): 47 s on 16 vCPUs (AMD EPYC).", "Together these used 17 vCPU-minutes."]}}